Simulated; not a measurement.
{"formula": "RbSb3Se5", "space_group": "P2_1/c", "property": "band gap", "method": {"name": "HSE06, without phonons or spin–orbit coupling, but for the values that name the coupling", "program": "dft", "known_error": "In our tests on 150 semiconductors to which it gave 1 to 4 eV, HSE06 missed the measured gap by 0.3 eV on average, and was up to about 1 eV too narrow in ionic ones."}, "notes": ["HSE06's band edges were sought on its k-mesh, at points where the ground state's bands lie at or near their edges, and where its own levels pointed to a narrower gap. So a place that symmetry doesn't fix is usually taken from those bands, and is only rough.", "The change that spin–orbit coupling makes to the gap is from HSE06 made self-consistent with it.", "In our tests on 16 gaps under 4 eV, HSE06 with the coupling was 0.2 eV narrower than measured on average, and it can be 1 eV narrower in an ionic crystal.", "Coordinates of k are in the reciprocal axes of the conventional cell."], "structure": {"cell": {"a": 8.76, "b": 12.968, "c": 12.227, "beta": 128.83}, "sites": [["Rb", "4e", 0.1807, 0.2488, 0.2977], ["Sb", "4e", 0.2386, 0.5982, 0.1212], ["Sb", "4e", 0.3135, 0.5394, 0.8201], ["Sb", "4e", 0.3616, 0.558, 0.5402], ["Se", "4e", 0.0962, 0.5145, 0.2821], ["Se", "4e", 0.1323, 0.6397, 0.5861], ["Se", "4e", 0.3217, 0.0898, 0.5992], ["Se", "4e", 0.3201, 0.6903, 0.9607], ["Se", "4e", 0.4039, 0.1286, 0.1456]], "relaxed_in": "r²SCAN+rVV10", "starting_structure": "a measured one from the Crystallography Open Database"}, "values": {"band_gap_eV": 1.75, "gap_type": "indirect, but nearly direct", "valence_top_at": "zone-boundary point k = (0.5, 0, 0)", "conduction_bottom_at": "near k = (0.43, 0.01, −0.76)", "least_direct_gap_eV": 1.78, "least_direct_gap_at": "near k = (0.44, 0.01, −0.8)", "band_gap_with_spin_orbit_eV": 1.68, "gap_type_with_spin_orbit": "indirect", "least_direct_gap_with_spin_orbit_eV": 1.72}, "ground_state": {"method": "r²SCAN+rVV10", "program": "dft", "energy_above_hull_meV_per_atom": 0, "band_gap_eV": 1.44, "band_gap_with_spin_orbit_eV": 1.38, "magnetic_order": "none"}, "notes_on_the_results": {"notes": ["At their nearest, the two edges' k-points lie 0.13 Å⁻¹ apart."]}, "run_times": {"this_property": ["HSE06 single point with band energies, 2 runs (36 atoms): 39 s (4 k-points, bands at 3 k-points) and 62 s (6 k-points, bands at 8 k-points) on 32 vCPUs (AMD EPYC).", "HSE06+SOC single point with band energies (36 atoms, 4 k-points, bands at 3 k-points): 6.9 min on 32 vCPUs (AMD EPYC).", "Together these used 4.6 vCPU-hours."]}}